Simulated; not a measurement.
{"property": "XPS core-level shifts at a defect", "host": "wurtzite AlN", "formula": "AlN", "space_group": "P6_3mc", "defect": "C on a site of N next to Ge on a site of Al", "symbol": "C_N–Ge_Al(0)", "charge": 0, "series": ["Core-level shifts of C in wurtzite AlN", "Core-level shifts of Ge in wurtzite AlN", "Core-level shifts of the host's atoms around a guest on a site of N next to Ge on a site of Al in wurtzite AlN"], "method": "Every value is calculated by DFT, and not measured, in the plane-wave PAW program VASP 6.6.1. The cell has 160 sites, on a lattice from r²SCAN in our DFT code, with one mean-value k-point, a cutoff of 410 eV, a finer grid for the density than usual and the PAW files Al_GW, C, Ge_d_GW and N. The start is the lowest state of this charge in an earlier search of many sites, shapes and spins, in r²SCAN and HSE06. Its relaxation is in the meta-GGA r²SCAN, as a closed shell. That state's bonds, charges and core levels are used to choose at most three atoms, within 5.5 Å of the defect. On that structure, r²SCAN, the screened hybrid HSE06 and the GGA PBEsol give each one's binding energy as the difference of two total energies (ΔSCF), without and with a whole core hole. Its electron leaves the cell, the valence electrons relax, and the atoms and the other core electrons are held. The hole has no spin, and there is no spin–orbit coupling. Such an energy holds a constant of the PAW file, so only its shift is given, from a reference in the same supercell. Our own code aligns each cell with the perfect one by its far atoms' core levels, and takes out the potential of a charged defect's images, as Kumagai and Oba's point charges (Phys. Rev. B 89, 195205) in the crystal's calculated static permittivity. Bader charges are from critic2, with the smooth valence density summed in the whole density's basins, so they can differ from all-electron ones. The warm-ups start from neutral atoms' density, which in a charged cell draws a harmless warning from VASP's mixer (BRMIX).", "definitions": "A positive shift is to a higher binding energy. It's that between two peaks of one sample, with one Fermi level, in the limit of few defects. A defect that moves the Fermi level also moves all the peaks together, which isn't counted. A charged defect's own potential is counted, with no screening by free carriers or by a nearby defect of the other sign. The initial-state part is from the Kohn–Sham core level in the ground state, and the screening part is the rest, which is negative where the electrons screen the hole better than at the reference. The final state is the one that an SCF with a closed shell reached, and there are no satellites, widths or intensities. Few atoms lie beside a dilute defect, so a shift doesn't show that its peak could be seen. A small v is a vacancy.", "lab_check": "This method missed its lab check, whose mark was a mean miss of 25%. On 36 shifts of a host's atom with one or two known bonds changed, r²SCAN's mean miss was 0.63 eV, or 56% of the measured shifts' mean size (59% in HSE06 and 52% in PBEsol). Of the 34 that were measured at 0.3 eV or more, it gave 33 the right sign and 1 almost no shift, but it gave the smaller shift of Si–H in silicon the wrong sign. All are lines of O, C, Si, Ge or As, so no metal's line was checked, and none was measured at a lone defect in a bulk crystal. They are of the same bond at a surface, at an interface or in a film, where its strain, screening and charge differ. Our shift was too large in 13 of the 14 where our defect was charged (mostly O–H), and too small in 15 of the 22 where it was neutral. On 6 shifts between two forms of a guest, mostly in heavily doped or implanted samples, r²SCAN's mean miss was 2.55 eV (89%), with every sign right. Most of that miss is from two shifts in SiO₂ between forms of opposite charge, which it made about 2.5 times too large.", "known_error": "In our tests in r²SCAN, a cell about twice as large moved 35 shifts at 16 charged defects by a mean 0.02 eV (1.5% of their mean size) and at most 0.08, and 12 shifts at 6 neutral ones by a mean 0.04 eV (6%) and at most 0.15, at a deep defect in silicon. A cutoff of 600 eV with harder PAW files for the light elements moved 20 shifts by a mean 0.01 eV (0.7%). Like atoms' core levels in the perfect cells differ by up to 0.04 eV, and mostly by under 0.01, so a shift of under 0.1 eV means little. Searching 61 defects again, with three times the random moves, found a lower state at 7 of their 183 stable charges (4%).", "notes": ["In our tests on a few gas molecules, the frozen core of this PAW file for Al put two Al 2p shifts a mean 0.15 eV (12%) off all-electron ΔSCF's in PySCF."], "lines": [{"line": "C 1s", "atom": "C1", "which": "the defect's own C", "neighbours_in_r²SCAN": "1 Ge at 1.85 Å and 3 Al at 1.92 to 1.94 Å", "Bader_charge_in_r²SCAN_e": -2.5, "against": "the line of C_N(-1) in the same crystal", "shift_eV": {"r²SCAN": 1.49, "HSE06": 1.47, "PBEsol": 1.42}, "agreement_between_methods": "The three methods agree on the sign. They span 0.07 eV, or 5% of their mean size.", "parts_in_r²SCAN_eV": {"initial_state": 1.51, "screening": -0.02}, "alignment_and_images_included_in_r²SCAN_eV": 0.41, "reference_sites_in_r²SCAN": [{"neighbours": "4 Al at 1.89 to 1.91 Å", "Bader_charge_e": -2.97}]}, {"line": "Ge 2p", "atom": "Ge2", "which": "the defect's own Ge", "neighbours_in_r²SCAN": "1 C at 1.85 Å and 3 N at 1.91 to 1.92 Å", "Bader_charge_in_r²SCAN_e": 1.85, "against": "the line of Ge_Al(+1) in the same crystal", "shift_eV": {"r²SCAN": -1.3, "HSE06": -1.3, "PBEsol": -1.23}, "agreement_between_methods": "The three methods agree on the sign. They span 0.07 eV, or 5% of their mean size.", "parts_in_r²SCAN_eV": {"initial_state": -1.18, "screening": -0.12}, "alignment_and_images_included_in_r²SCAN_eV": -0.41, "reference_sites_in_r²SCAN": [{"neighbours": "4 N at 1.87 to 1.88 Å", "Bader_charge_e": 2.03}]}, {"line": "Al 2p", "atom": "Al7", "which": "the Al whose bonds the defect changes most, or one of several such, which is on or near a site of its own, 1.9 Å from the nearest part of the defect", "neighbours_in_r²SCAN": "3 N at 1.90 to 1.91 Å and 1 C at 1.92 Å", "Bader_charge_in_r²SCAN_e": 2.39, "against": "the line of Al in the perfect crystal", "shift_eV": {"r²SCAN": -0.62, "HSE06": -0.63, "PBEsol": -0.58}, "agreement_between_methods": "The three methods agree on the sign. They span 0.05 eV, or 8% of their mean size.", "parts_in_r²SCAN_eV": {"initial_state": -0.5, "screening": -0.12}, "alignment_and_images_included_in_r²SCAN_eV": -0.01, "reference_sites_in_r²SCAN": [{"neighbours": "4 N at 1.89 to 1.90 Å", "Bader_charge_e": 2.41}]}], "structure_in_r²SCAN": {"shape": "One C lies on a 4-fold site of N, with 1 Ge at 1.85 Å and 3 Al at 1.92 to 1.94 Å. One Ge lies on a 4-fold site of Al, with 1 C at 1.85 Å and 3 N at 1.91 to 1.92 Å. Those two atoms are 1.85 Å apart.", "largest_force_eV_per_Å": 0.02, "triplet_above_the_closed_shell_at_this_structure_and_k_point_eV": 5.17, "nearest_and_most_shifted_atoms": {"columns": "atom, x, y and z (Å from the defect's middle), Bader charge (e), and initial-state shift (eV; Al 2p, C 1s, Ge 2p and N 1s) from its own site in the perfect crystal, or for one of the defect's own atoms from its reference", "rows": ["C1 -0.761 -0.440 -0.288 -2.50 +1.51", "Ge2 0.761 0.440 0.288 +1.85 -1.18", "N3 2.359 -0.426 -0.301 -2.17 +0.67", "N4 0.811 2.258 -0.300 -2.17 +0.67", "N5 0.813 0.469 2.206 -2.18 +0.63", "Al6 -2.344 0.470 0.304 +2.39 -0.50", "Al7 -0.765 -2.267 0.304 +2.39 -0.50", "Al8 -0.769 -0.444 -2.226 +2.39 -0.45", "Al9 -0.787 -0.455 2.748 +2.41 +0.16", "Al10 0.789 2.241 -2.228 +2.41 +0.10", "Al11 2.335 -0.437 -2.228 +2.41 +0.10", "N12 -2.342 0.470 2.217 -2.42 -0.11", "N13 -0.765 -2.264 2.216 -2.42 -0.11", "Al14 0.793 2.273 2.793 +2.41 +0.11", "Al15 2.364 -0.450 2.793 +2.41 +0.10", "N16 0.798 0.461 -2.824 -2.41 -0.08", "N17 -2.332 0.460 -2.821 -2.41 -0.16"]}, "references": {"C_N(-1)": "One C lies on a 4-fold site of N, with 4 Al at 1.89 to 1.91 Å.", "Ge_Al(+1)": "One Ge lies on a 4-fold site of Al, with 4 N at 1.87 to 1.88 Å."}, "primitive_cell_Å": ["3.1071 0.0000 0.0000", "-1.5536 2.6908 0.0000", "0.0000 0.0000 4.9789"], "supercell_matrix": [[-4, 0, 0], [1, -2, 2], [2, 5, 0]], "nearest_image_Å": 12.4}, "run_times": ["r²SCAN relaxation in VASP, with core levels and a triplet's single point, 3 runs (160 atoms): 377 to 934 s each on 16 vCPUs (AMD EPYC, Intel Xeon).", "r²SCAN relaxation of the perfect cell in VASP, with core levels (160 atoms): 212 s on 16 vCPUs (AMD EPYC).", "r²SCAN single point in VASP, and its Bader charges in critic2, 4 runs (160 atoms): 374 to 505 s each on 16 vCPUs (AMD EPYC, Intel Xeon).", "r²SCAN single points without a core hole and with each, in VASP, from a semilocal warm-up, 5 runs (160 atoms): 349 to 792 s each on 16 vCPUs (AMD EPYC, Intel Xeon).", "HSE06 single point without a core hole, in VASP, from a semilocal warm-up, 4 runs (160 atoms): 681 to 840 s each on 16 vCPUs (AMD EPYC, Intel Xeon).", "HSE06 single point with a core hole, in VASP, from a semilocal warm-up, 7 runs (160 atoms): 332 to 987 s each on 16 vCPUs (AMD EPYC, Intel Xeon).", "PBEsol single points without a core hole and with each, in VASP, from a semilocal warm-up, 5 runs (160 atoms): 110 to 306 s each on 16 vCPUs (AMD EPYC, Intel Xeon).", "PBEsol single point without a core hole, in VASP, from a semilocal warm-up (160 atoms): 184 s on 16 vCPUs (AMD EPYC)."]}